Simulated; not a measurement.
{"formula": "K3CeP2", "space_group": "Ibam", "property": "effective masses", "method": {"name": "r²SCAN+rVV10 without spin–orbit coupling or phonons, as the bare bands' conductivity masses, averaged over each edge's carriers at 300 K", "program": "The DFT code and BoltzTraP2 26.3.1", "known_error": "We have no test on magnets or on bands as narrow as its holes', whose masses depend strongly on the functional, and whose real carriers often hop as small polarons."}, "notes": ["A carrier's mass is the harmonic mean over directions.", "The distance to the next band is the least at one k-point, among the states within 0.1 eV of the edge.", "The moments are held in their order, which a real crystal may have lost at 300 K. Another order, even of nearly the same energy, can halve or double a heavy mass.", "Values are capped at 50 mₑ. A heavier mass is only rough, and the interpolation's noise can make it far too light.", "Coordinates of k are in the reciprocal axes of the conventional cell.", "The remaining notes are on the crystal's structure and ground state.", "r²SCAN leaves the 4f electron of trivalent Ce at the Fermi level, which can make an insulator a metal. A partly filled 4f shell has several states in r²SCAN, and a calculation can end in one that is up to 0.1 eV per atom above the lowest.", "In our tests on intermetallic compounds and pnictides of trivalent Ce, HSE06 narrowed the gap in over a third, and widened it in most others. So the gap in r²SCAN+rVV10 can be too wide as well as too narrow.", "r²SCAN+rVV10 can choose the wrong magnetic order, or give one to a crystal that really has none."], "caution": "Some of these results are doubtful; see the notes after them.", "structure": {"cell": {"a": 7.757, "b": 15.077, "c": 7.392}, "sites": [["K", "4a", 0, 0, 0.25], ["K", "8j", 0.2112, 0.3053, 0], ["Ce", "4b", 0.5, 0, 0.25], ["P", "8j", 0.1995, 0.5996, 0]], "relaxed_in": "r²SCAN+rVV10", "starting_structure": "a calculated one from the Open Quantum Materials Database"}, "values": {"electron_mass_mₑ": 0.79, "electron_masses_by_direction_mₑ": {"along c": 0.6, "along a": 0.88, "along b": 1.0}, "electron_density_of_states_mass_mₑ": 0.69, "effective_density_of_conduction_states_at_300_K_per_cm3": 1.5e+19, "conduction_bottom_at": "Γ", "distance_to_the_next_conduction_band_of_its_spin_eV": 0.1, "hole_mass_mₑ": "over 50", "hole_masses_by_direction_mₑ": {"along c": "over 50", "along a": "over 50", "along b": "over 50"}, "hole_density_of_states_mass_mₑ": 24, "effective_density_of_valence_states_at_300_K_per_cm3": 2.9e+21, "valence_top_at": "zone-boundary point k = (0.5, 0.5, 0)", "distance_to_the_next_valence_band_of_its_spin_eV": 0.73}, "ground_state": {"method": "r²SCAN+rVV10", "program": "dft", "energy_above_hull_meV_per_atom": 94, "magnetic_order": "antiferromagnetic"}, "notes_on_the_results": {"notes": ["Holes, whose edge lies at the zone-boundary point k = (0.5, 0.5, 0): 82 mₑ along c, 87 along a and 140 along b, with a harmonic mean of 97. Their density-of-states mass, with all bands and valleys, is 23.9 mₑ. At the edge's own wavevector, the next band of its spin lies 1.08 eV lower. Among the states within 0.1 eV of the edge, that vertical distance falls to about 0.73 eV.", "HSE06 puts the valence top at zone-boundary point k = (0, 1, 0), so the holes' masses may differ from these.", "The gap of these bands, 0.72 eV, is well under HSE06's, 1.74, so their edges may be other states than the real ones, or have other shapes.", "The conduction band may be cerium's 4f, which r²SCAN misplaces."]}, "run_times": {"this_property": ["r²SCAN+rVV10 single point with band energies, 7 runs (12 atoms, 96 k-points, spin-polarised): from 9 s (bands at 1 k-point) to 1.9 min (bands at 320 k-points) on 16 vCPUs, summing to 5.2 min.", "BoltzTraP2, band interpolation and Boltzmann transport (12 atoms, 14 bands, 192 irreducible k-points): 12 s on 4 vCPUs (AMD EPYC).", "Together these used 85 vCPU-minutes."]}}